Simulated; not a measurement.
{"formula": "BaCrF4", "space_group": "I4/mcm", "property": "band gap and magnetic moments under pressure", "method": {"name": "r²SCAN+U (U = 1 eV on Cr), from cells of slightly less and more volume with the shape and atoms relaxed, at 0 K", "program": "dft", "known_error": "In our tests of r²SCAN on nine mostly stiff crystals without moments, the gap's dE/d ln V was on average 1.0 eV from the measured one and its dE/dP 7 meV per GPa, though a soft crystal's error per GPa can be many times that, and those tests say nothing of a magnet's slopes."}, "notes": ["The remaining notes are on the crystal's structure and ground state.", "In our tests on five chlorides and bromides, the gap in r²SCAN with a U was up to 1.5 eV too narrow. We have tested no fluoride, whose gap may be several eV too narrow.", "r²SCAN+U can choose the wrong magnetic order, or give one to a crystal that really has none."], "caution": "Some of these results are doubtful; see the notes after them.", "values": {"gap_slope_with_pressure_meV_per_GPa": 11.4, "gap_slope_with_log_volume_eV": -0.68, "least_direct_gap_slope_with_log_volume_eV": 0.06, "log_moment_slope_with_log_volume": 0.03, "hydrostatic_bulk_modulus_GPa": 59.7}, "structure": {"cell": {"a": 6.016, "c": 11.216}, "sites": [["Ba", "4a", 0, 0, 0.25], ["Cr", "4d", 0, 0.5, 0], ["F", "16l", 0.1654, 0.6654, 0.122]], "relaxed_in": "r²SCAN+U (U = 1 eV on Cr)", "starting_structure": "a guess, made by putting other elements into another crystal's structure, and relaxing or resizing it with learned potentials"}, "ground_state": {"method": "r²SCAN+U", "program": "dft", "energy_above_hull_meV_per_atom": 50, "band_gap_eV": 3.19, "magnetic_order": "ferromagnetic", "kind_of_order_is_decided_in_this_method": false}, "notes_on_the_results": {"notes": ["With 2% less and more volume (steps of 0.02 in ln V), and the shape and atoms relaxed, in the same magnetic order, the pressure changes by +1.24 and −1.15 GPa, which is a bulk modulus of 59.7 GPa. Each 1% of volume changes a by 0.43% and c by 0.15%.", "The r²SCAN+U gap changes by +14 meV when squeezed and by −13 meV when stretched, so dE/d ln V is −0.68 eV and dE/dP is 11.4 meV per GPa.", "The least direct gap changes by −2 meV when squeezed and by 0 meV when stretched, so its dE/d ln V is 0.06 eV and its dE/dP is −0.9 meV per GPa. The two sides differ, so that slope is rough.", "The integral of the spin density's size, which is 0.68 μB per atom, changes by −0.06% when squeezed and by +0.05% when stretched, so d ln m/d ln V is 0.03. The net moment doesn't change.", "A slope of under 1 eV in the volume is within the method's error, so even its sign is unsure.", "The remaining notes are on the crystal's structure and ground state.", "The lowest calculated mixture of competing phases rests on the fitted energy of Cr, with which that metal's compounds are usually off by 0.1 eV for each of its atoms, and seldom by over 0.3. Alloys and other metal-rich compounds of Cr are left out in r²SCAN+U, and one of them might lower the mixture.", "The magnetic order is undecided, since the lowest states are too close to rank with confidence.", "The gap depends on the order: in r²SCAN+U and on the same k-points, another state, with opposed spins and no net moment, has a gap that is 0.21 eV wider."]}, "run_times": {"this_property": ["r²SCAN+U relaxation in a fixed cell, 5 runs (12 atoms, 200 k-points, spin-polarised): from 11 s (1 step) to 20 s (4 steps) on 16 vCPUs (AMD EPYC), summing to 72 s.", "r²SCAN+U single point with band energies, 3 runs (12 atoms, 200 k-points, spin-polarised): from 13 s (bands at 39 k-points) to 18 s (bands at 38 k-points) on 16 vCPUs (AMD EPYC), summing to 46 s.", "Together these used 31 vCPU-minutes."]}}